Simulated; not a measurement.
{"formula": "Sc5P3", "space_group": "P6_3/mcm", "property": "plasma frequency and Fermi velocity", "method": {"name": "r²SCAN", "program": "The DFT code and BoltzTraP2 26.3.1", "known_error": "In our tests on 28 metals, its plasma frequencies missed the measured ones by 13% in the median and were mostly too high, most of all in the magnets Fe and FeSn, at 1.7 and 2.6 times the measured."}, "notes": ["BoltzTraP2 interpolated the bands from 171 irreducible k-points. The sums over the Fermi surface are at 300 K, without spin–orbit coupling. The plasma frequency is Drude's, unscreened. All electrons are taken to have one mean free path λ, which isn't calculated. Correlations that make electrons heavier are left out.", "These are the figures of the magnetic order that is given, and can change much with that order."], "caution": "The crystal's structure or ground state is in some doubt; see the notes after the results.", "structure": {"cell": {"a": 7.72, "c": 5.572}, "sites": [["Sc", "4d", "1/3", "2/3", 0], ["Sc", "6g", 0.2516, 0, 0.25], ["P", "6g", 0.616, 0, 0.25]], "relaxed_in": "r²SCAN", "starting_structure": "a calculated one, made by putting other elements into a structure from the Materials Project or the Crystallography Open Database and relaxing it with the learned potential PET-OMat"}, "values": {"plasma_frequency_eV": 2.41, "rms_fermi_velocity_1e5_m_per_s": 2.44, "resistivity_times_mean_free_path_1e-16_ohm_m2": 22.8, "lowest_plasma_frequency_eV": 2.09, "highest_plasma_frequency_eV": 2.94, "resistivity_times_mean_free_path_along_best_axis_1e-16_ohm_m2": 16.6, "resistivity_times_mean_free_path_along_worst_axis_1e-16_ohm_m2": 28.0}, "ground_state": {"method": "r²SCAN", "program": "dft", "energy_above_hull_meV_per_atom": 18, "magnetic_order": "antiferromagnetic", "kind_of_order_is_decided_in_this_method": false}, "notes_on_the_results": {"notes": ["The plasma frequency is 2.09 eV in the ab plane and 2.94 along c, with a root mean square of 2.41. On their own k-mesh, these sums have 0.67 states per eV and atom at the Fermi level.", "The resistivity times λ is 28.0 × 10⁻¹⁶ Ω m² in the ab plane and 16.6 along c, with a harmonic mean of 22.8.", "The remaining notes are on the crystal's structure and ground state.", "Another structure of this formula, one built by analogy with a form of Sc₅As₃, in space group Pnma, lies 9 meV per atom below the crystal.", "The magnetic order is undecided, since the lowest states are too close to rank with confidence. DFT often gives a metal weak moments that the real one lacks, so this one's may not be real."]}, "run_times": {"this_property": ["r²SCAN single point with band energies, 5 runs (16 atoms, 441 k-points, spin-polarised): from 30 s (bands at 171 k-points) to 87 s (bands at 320 k-points) on 16 vCPUs (AMD EPYC), summing to 4.0 min.", "BoltzTraP2, band interpolation and Boltzmann transport, 3 runs (16 atoms, 14 bands): from 5 s (35 irreducible k-points) to 6 s (171 irreducible k-points) on 4 vCPUs (AMD EPYC), summing to 16 s.", "Together these used 66 vCPU-minutes."]}}